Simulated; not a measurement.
{"formula": "BaRh2P4", "space_group": "I4/mmm", "property": "orbital make-up of the electronic states", "method": {"name": "r²SCAN, with Löwdin's projections of the states", "program": "our DFT code", "known_error": "In our tests on 61 crystals, our DFT code and VASP agreed within 0.05 eV on a centre and 1 point on a share nine times in ten, but another choice of orbitals often changes a share by 10 to 60% of itself, and typically moves a centre by 0.1 eV, or by 0.3 for an early metal's d and 0.7 for a metal's p."}, "notes": ["Our DFT code projects the states on free atoms' orbitals, made orthogonal by Löwdin's method, and our own script averages over energy, so counts and shares are approximate.", "A shell's centre is the mean energy of the middle 80% of its filled states, over all its element's atoms, and its marks are the means around their 10% and 90% points. Its count includes its share of the bonds, so a formally empty shell has one too.", "Energies are from the Fermi level, and states are counted down to −12 eV, or −17 for Ba 5p and P 3p. A shell may have gaps between its marks, so its centre is a mean and needn't be a level. Weight in a distant band can pull a mark far out, and the centre too.", "Densities of states are of both spins, and are converged to about 5%, except beside narrow peaks and in dips. Those at the Fermi level are averaged over about 0.1 eV, so beside a steep edge they take in its tail.", "The rest of the states lies in shells that aren't named, such as most elements' outer s, or in no orbital, as between the atoms. Most metals' empty p shells aren't projected on, so their neighbours' counts and shares take in part of that weight.", "The empty d shell of Ba is projected on for the shares, and not for the counts.", "The d shell of Ba is wide enough to take in part of the neighbours' states, so its weight at the Fermi level can be too high.", "These states are calculated without spin–orbit coupling, which would split Ba 5p."], "values": {"filled_shells": {"Ba 5p": {"electrons_per_atom": 6.0, "centre_eV": -13.36, "lower_mark_eV": -13.9, "upper_mark_eV": -11.9}, "Rh 4d": {"electrons_per_atom": 8.4, "centre_eV": -3.35, "lower_mark_eV": -6.0, "upper_mark_eV": -1.1}, "P 3p": {"electrons_per_atom": 3.6, "centre_eV": -4.82, "lower_mark_eV": -9.5, "upper_mark_eV": -1.4}}, "states_at_the_fermi_level_per_eV_per_atom": 0.45, "mean_states_per_eV_per_atom_in_ranges_from_the_fermi_level": {"−1.5 to 0 eV": 0.41, "−0.3 to 0 eV": 0.47, "0 to 0.3 eV": 0.43, "0 to 1.5 eV": 0.32}, "shares_at_the_fermi_level_percent": {"Rh 4d": 46, "P 3p": 32, "Ba 5d": 10, "the rest": 11}, "states_at_the_fermi_level_per_eV_per_atom_of_its_element": {"Ba 5d": 0.32, "Rh 4d": 0.73, "P 3p": 0.25}}, "structure": {"cell": {"a": 6.795, "c": 5.74}, "sites": [["Ba", "2a", 0, 0, 0], ["Rh", "4d", 0, 0.5, 0.25], ["P", "8j", 0.2667, 0.5, 0]], "relaxed_in": "r²SCAN", "starting_structure": "a calculated one from the Alexandria database"}, "ground_state": {"method": "r²SCAN", "program": "our DFT code", "energy_above_hull_meV_per_atom": 52, "magnetic_order": "none"}, "notes_on_the_results": {"notes": ["Within 1.5 eV of the Fermi level the density of states, per eV and atom and averaged over about 0.1 eV, is highest (0.54) at −0.95 eV. It stays above half of that from −1.23 to +0.58 eV. Within 1.5 eV of the Fermi level it is lowest (0.22) at +0.70 eV."]}, "run_times": {"this_property": ["Our DFT code, r²SCAN single point with density of states, 2 runs (7 atoms, 8×8×8 k-mesh, 15×15×15 k-mesh for the density of states): 11 to 13 s each on 16 vCPUs (AMD EPYC).", "Of these, the runs added for the analysis of the shells (methods run: r²SCAN) used 2.9 vCPU-minutes.", "Of these, the runs added for the analysis of the Fermi level (methods run: r²SCAN) used 3.5 vCPU-minutes.", "A calculation may also rest on runs that weren't added for it."]}}